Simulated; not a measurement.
{"formula": "Ca2AlF7", "space_group": "Pnma", "property": "Seebeck coefficient against doping and temperature", "of": {"carriers": "holes"}, "method": {"name": "Boltzmann equation at a constant relaxation time, on HSE06's bands with spin–orbit coupling, as our own script fitted them to its levels and r²SCAN's", "program": "The DFT code and BoltzTraP2 26.3.1", "known_error": "In our only tests with gaps over 1 eV in r²SCAN, on three oxides and TiCoSb, whose gaps reach 2.2 eV, it fell short of all 14 measured coefficients, typically by a third. Our checks add no k-points between the lines that a note describes, so a value can occasionally be off by several times what they show, above all where many bands cross near an edge, as in a supercell."}, "notes": ["Each mass is that of one parabolic band with as many holes and the same conductivity or Seebeck coefficient.", "The values without an axis are for grains of all orientations side by side.", "While one sign of carrier conducts, the coefficient depends on how the relaxation time changes with energy, and not on its length. The second set of values has scattering in proportion to the density of states, which in doped crystals missed measurements by more, nearly always falling short, and sometimes had the wrong sign.", "Doping only moves the Fermi level in the static crystal's bands, which is crude at 10²¹ per cm³. Phonon drag and polarons are left out, and whether the crystal can be so doped or so heated isn't calculated.", "The remaining notes are on the crystal's structure and ground state.", "The gap of a halide in r²SCAN is typically 25 to 35% too narrow, by our tests."], "caution": "Some of these results are doubtful; see the notes after them.", "structure": {"cell": {"a": 7.677, "b": 6.987, "c": 9.525}, "sites": [["Ca", "4c", 0.1161, 0.25, 0.2415], ["Ca", "4c", 0.3044, 0.25, 0.8936], ["Al", "4c", 0.3118, 0.25, 0.5564], ["F", "4c", 0.0331, 0.25, 0.0088], ["F", "4c", 0.0967, 0.25, 0.6263], ["F", "4c", 0.374, 0.25, 0.1281], ["F", "8d", 0.1294, 0.5712, 0.1853], ["F", "8d", 0.2485, 0.5736, 0.9246]], "relaxed_in": "r²SCAN", "starting_structure": "a measured one from the Crystallography Open Database"}, "values": {"net_doping_per_cm3": [1e+18, 1e+19, 1e+20, 1e+21], "seebeck_coefficient_microvolt_per_K": {"300 K": [796, 598, 399, 196], "600 K": [839, 641, 442, 243], "900 K": [879, 681, 482, 285]}, "seebeck_coefficient_with_scattering_by_density_of_states_microvolt_per_K": {"300 K": [801, 602, 404, 202], "600 K": [830, 632, 433, 232], "900 K": [862, 663, 465, 266]}, "seebeck_coefficient_by_axis_microvolt_per_K": {"a": {"300 K": [798, 600, 401, 196], "600 K": [825, 626, 427, 226], "900 K": [856, 658, 459, 260]}, "b": {"300 K": [769, 571, 373, 184], "600 K": [916, 718, 520, 330], "900 K": [969, 771, 573, 376]}, "c": {"300 K": [797, 598, 401, 211], "600 K": [898, 699, 501, 306], "900 K": [927, 728, 530, 332]}}, "conductivity_over_relaxation_time_1e18_per_ohm_m_s": {"300 K": [0.0017, 0.017, 0.17, 1.6], "600 K": [0.0011, 0.011, 0.11, 1.1], "900 K": [0.00082, 0.0082, 0.082, 0.79]}, "conductivity_over_relaxation_time_by_axis_1e18_per_ohm_m_s": {"a": {"300 K": [0.0044, 0.044, 0.44, 4.3], "600 K": [0.0028, 0.028, 0.27, 2.6], "900 K": [0.0019, 0.019, 0.18, 1.7]}, "b": {"300 K": [0.00036, 0.0036, 0.035, 0.3], "600 K": [0.00029, 0.0029, 0.029, 0.29], "900 K": [0.00033, 0.0033, 0.033, 0.33]}, "c": {"300 K": [0.00034, 0.0034, 0.033, 0.3], "600 K": [0.0003, 0.003, 0.03, 0.29], "900 K": [0.00028, 0.0028, 0.028, 0.28]}}, "fermi_level_below_the_valence_band_top_eV": {"300 K": [-0.19, -0.13, -0.07, -0.01], "600 K": [-0.43, -0.31, -0.19, -0.06], "900 K": [-0.68, -0.5, -0.32, -0.14]}, "conductivity_mass_in_electron_masses": {"300 K": [17, 17, 17, 17], "600 K": [25, 25, 25, 27], "900 K": [34, 34, 34, 36]}, "seebeck_mass_in_electron_masses": {"300 K": [10, 10, 10, 9.3], "600 K": [7.3, 7.3, 7.2, 6.9], "900 K": [6.6, 6.6, 6.6, 6.5]}, "highest_power_factor_over_relaxation_time_1e10_W_per_m_K2_s": {"300 K": 6.2, "600 K": 6.2, "900 K": 6.4}, "doping_at_that_power_factor_per_cm3": {"300 K": 1e+21, "600 K": 1e+21, "900 K": 1e+21}, "seebeck_coefficient_at_that_power_factor_microvolt_per_K": {"300 K": 196, "600 K": 243, "900 K": 285}, "gap_of_these_bands_eV": 9.6}, "ground_state": {"method": "r²SCAN", "program": "dft", "energy_above_hull_meV_per_atom": 1, "magnetic_order": "none"}, "notes_on_the_results": {"notes": ["The holes are so heavy that they may hop rather than move in bands, which the calculation assumes.", "The bands are r²SCAN's, corrected by a fit to HSE06's own levels at 35 k-points. Near the edges the fit misses a point that is left out of it by about 3 meV, on average.", "The bands have a gap of 9.60 eV, against a gap of 8.17 eV in r²SCAN with spin–orbit coupling.", "Within 0.3 eV of their top, the valence bands have maxima at Γ (one valley), at the zone-boundary point k = (0, 0, 0.5) (one valley, 0.01 eV lower), at the zone-boundary point k = (0.5, 0.5, 0.5) (one valley, shared by 2 bands, 0.11 eV lower), at the zone-boundary point k = (0.5, 0.5, 0) (one valley, 0.17 eV lower) and further off at other points. Here k is in the reciprocal axes of the conventional cell. Valleys with a barrier of under 15 meV between them count as one. Where two bands cross, the interpolation can make the crossing look like a valley.", "The sums count the calculated bands' states within 1.2 eV of the band edges, with BoltzTraP2's limit on the Fermi function's argument (fd._FD_XMAX) set to 60. For the second set, our script finds the mean squared velocity at each energy in bins of 0.005 meV, on up to eight randomly shifted k-meshes.", "BoltzTraP2 interpolated the bands from 205 k-points that symmetry leaves distinct, and misses further points near the edges by about 1 meV. The crystal's lattice planes lie up to 9.5 Å apart, so each k-point near a band edge was put on a line of 12 across the zone, at right angles to those planes. As a check, the sums were repeated with lines of half as many, and with a Fourier series that is smoother from one line to the next, each time with other random shifts. That changes the given tables of Seebeck coefficients and conductivities by 4% or less, with a coefficient's size taken as at least 86 μV/K and at most 500.", "The highest power factor is sought among the dopings of 10¹⁷ to 10²¹ per cm³ that give the coefficient the carriers' own sign, and leave the Fermi level within 0.5 eV of the gap. At 300, 600 and 900 K it is still rising at one of those limits."]}, "run_times": {"this_property": ["r²SCAN+SOC single point with band energies, 4 runs (40 atoms, 24 k-points): from 23 s (bands at 5 k-points) to 87 s (bands at 49 k-points) on 16 vCPUs, summing to 3.8 min.", "Gaussian-process model of a hybrid's correction to the bands, 3 runs: 1 s each on 4 vCPUs (Intel Xeon), summing to 3 s.", "HSE06+SOC single point with band energies, 5 runs (40 atoms, 8 k-points, bands at 6 k-points, light settings): 86 s to 2.0 min each on 32 vCPUs (AMD EPYC), summing to 8.2 min.", "r²SCAN+SOC single point with band energies, 3 runs (40 atoms, 24 k-points, bands at 47 k-points): 2.4 to 3.7 min each on 16 vCPUs (Intel Xeon), summing to 9.7 min.", "BoltzTraP2, band interpolation and Boltzmann transport, 3 runs (40 atoms, 40 bands): from 41 s (143 irreducible k-points) to 43 s (205 irreducible k-points) on 4 vCPUs (AMD EPYC), summing to 2.1 min.", "BoltzTraP2, band interpolation and search for valleys (40 atoms, 40 bands, 70 irreducible k-points): 3 s on 4 vCPUs (AMD EPYC).", "Together these used 8.1 vCPU-hours."]}}